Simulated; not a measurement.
{"formula": "C6H3Cl2OTl", "space_group": "P2_1/c", "property": "doping limits", "method": {"name": "r²SCAN+rVV10 supercells of the charged native defects, at one k-point, corrected for their size, and set against HSE06's band edges", "program": "VASP 6.6.1, with our DFT code for the band edges and the permittivity, and pydefect 0.10.1 for the correction", "known_error": "Where two crystals' limits differed by 0.75 eV or more, the one with the lower value had reached the higher measured carrier density in 26 of 26 p-type pairs, mostly against three oxides, and 36 of 47 n-type ones, and in wide gaps the limits can be too hopeful by 0.7 eV or more."}, "notes": ["A limit is the Fermi level at which the first of these native defects costs nothing, and says nothing of whether a dopant dissolves or is shallow. The growth may be as rich in Cl as the element is at 0 K, and isn't limited by the hot gas.", "The remaining notes are on the crystal's structure and ground state.", "The gap in r²SCAN+rVV10 is typically 20 to 30% too narrow, by our tests.", "With spin–orbit coupling a gap in r²SCAN+rVV10 is usually too narrow, so it needn't be nearer the real one than the gap without."], "caution": "Some of these results are doubtful; see the notes after them.", "structure": {"cell": {"a": 3.808, "b": 19.86, "c": 9.657, "beta": 94.3}, "sites": [["Tl", "4e", 0.24, 0.0747, 0.0988], ["H", "4e", 0.1439, 0.6797, 0.5725], ["H", "4e", 0.2098, 0.1124, 0.4858], ["H", "4e", 0.4064, 0.2311, 0.5197], ["C", "4e", 0.2848, 0.6643, 0.6691], ["C", "4e", 0.3582, 0.7107, 0.7741], ["C", "4e", 0.3549, 0.1275, 0.5816], ["C", "4e", 0.3863, 0.5963, 0.6866], ["C", "4e", 0.4293, 0.0803, 0.6851], ["C", "4e", 0.4622, 0.194, 0.6004], ["O", "4e", 0.3197, 0.5519, 0.5871], ["Cl", "4e", 0.2097, 0.7068, 0.2471], ["Cl", "4e", 0.282, 0.5021, 0.1583]], "relaxed_in": "r²SCAN+rVV10", "starting_structure": "a measured one from the Crystallography Open Database"}, "values": {"host_band_gap_eV": 3.78, "p_type_limit_above_valence_band_eV": null, "n_type_limit_below_conduction_band_eV": 2.64, "growth_for_these_limits": "the one that needs the least gas"}, "ground_state": {"method": "r²SCAN+rVV10", "program": "our DFT code", "energy_above_hull_meV_per_atom": 339, "magnetic_order": "none"}, "notes_on_the_results": {"notes": ["The limits are from vacancies of Tl, H, C, O and Cl; the vacancy of a whole C₆H₃Cl₂O group; interstitial Tl, H, C, O and Cl; the antisites Tl on H, Tl on C, Tl on O, Tl on Cl, H on Tl, H on C, H on O, H on Cl, C on Tl, C on H, C on O, C on Cl, O on Tl, O on H, O on C, O on Cl, Cl on Tl, Cl on H, Cl on C and Cl on O. Of the sites of C, only three were calculated. Net charges are in brackets, with any spin. The elements' usual charges are no guide here, so each is taken with its electrons paired at growing charges of both signs, up to one that is too great for it, and beyond 4 only as far as its ions' full charges lead. Unpaired electrons are tried where one of those states has a level for them. A listed state needn't be the defect's stable one anywhere in the gap, and at a high charge may include carriers that the host traps beside it. A defect that rebuilds its bonds in a way that wasn't calculated may cost less, which would make a limit too hopeful. No group was calculated as an interstitial. The supercell has 156 atoms, and its images lie 10.6 Å apart. There, at one mean-value k-point, away from Γ, VASP relaxed 512 defect structures with PBEsol, and then, with r²SCAN+rVV10, each defect's best at each charge that it held. A relaxation stops, often at its first step in the second functional, once it is predicted to gain under 4 meV more in the first or 8 meV in the second, and that gain is counted. One that runs out of steps may have up to 50 meV left. The size correction (after Kumagai and Oba) uses a static permittivity taken as 4.3 to 5.6 by axis. In our DFT code's perturbation theory with r²SCAN a polar vibration is too near zero in frequency to fix the permittivity, and that vibration is taken as real and very soft.", "Aligned by the mean electrostatic potential, HSE06's valence-band top lies 0.34 eV below r²SCAN+rVV10's, and its conduction-band bottom 0.28 eV above r²SCAN+rVV10's, whose gap is 3.16 eV with the supercell's settings. These values leave out spin–orbit coupling, which narrows the ground state's gap by 0.20 eV. The chemical potentials are bounded by the crystal's competing phases, calculated in our DFT code with r²SCAN+rVV10 at 0 K, and by H₂ and O₂ at 1000 K and 1 bar, with free energies from CODATA and the NIST-JANAF tables. Any lower form of its own formula is ignored. These energies put the crystal 339 meV per atom above its competing phases of other formulas, so it is taken as level with them, which narrows the chemical potentials' range or fixes them. No growth is in equilibrium with so unstable a crystal. Its own atoms' chemical potentials are on average 0.34 eV higher than those that are used, and one element's may be many times that, which could shift a limit either way. By that average the C₆H₃Cl₂O vacancy, which sets the p-type limit, would cost 4.1 eV more. So that limit doesn't count as a value, by any hybrid's band edges.", "p-type limit, only for information: 2.92 eV, counted from the valence-band top into the gap. With the Fermi level there, the C₆H₃Cl₂O vacancy (+) costs nothing. This is with chemical potentials, counted from the elements at 0 K, of −1.55 eV for Tl, −0.63 eV for H, 0.00 eV for C, −2.08 eV for O and −0.88 eV for Cl, in equilibrium with elemental C, solid TlCl from the Materials Project, solid (H₃O)Cl from the Materials Project, solid CO₂ from the Materials Project and solid Tl₂Cl₃ from the Materials Project. By these energies the crystal can't form from H₂ and O₂ at 1000 K and 1 bar (−0.71 eV for H and −1.10 eV for O), so the growth that needs the least of those gases is taken, whether or not it is the best. For p-type doping it is usually the worst.", "In that growth, with the Fermi level at the valence-band top, the formation energies, in the order in which the donors would pin it, are −2.92 eV for the C₆H₃Cl₂O vacancy (+), −0.29 eV for H on Tl (+, spin 1/2), −0.26 eV for H on O (+), −0.05 eV for interstitial H (+), 0.02 eV for Cl on O (+), 0.36 eV for the C vacancy (+, spin 1/2), 0.47 eV for O on H (+), 0.52 eV for O on Cl (+), 0.54 eV for H on C (+), 0.64 eV for interstitial Cl (+), 0.74 eV for the Tl vacancy (+, spin 1), 2.35 eV for Tl on H (2+), 2.41 eV for interstitial C (2+), 2.46 eV for O on C (2+), 1.28 eV for Cl on C (+), 1.31 eV for interstitial Tl (+), 1.54 eV for the O vacancy (+, spin 1/2), 1.65 eV for Tl on C (+), 3.51 eV for Tl on Cl (2+), 3.96 eV for C on O (2+), 2.13 eV for interstitial C (+, spin 1/2), 2.20 eV for the H vacancy (+), 2.45 eV for Tl on H (+, spin 1/2), 2.60 eV for Tl on Cl (+, spin 1/2), 2.80 eV for the Cl vacancy (+), 2.96 eV for O on C (+, spin 1/2), 3.60 eV for C on O (+, spin 1/2), 3.68 eV for O on Tl (+), 3.71 eV for C on Cl (+) and 3.79 eV for C on H (+). Where a defect costs more at a greater charge, by these energies it never takes that charge with the Fermi level in the gap. For a lower form of the Cl vacancy (+), Tl on C (3+), Tl on O (+), C on Tl (+), a lower form of O on C (2+) and Cl on C (3+) there is only a rough estimate from PBEsol, by which each would pin the Fermi level later. Around the C₆H₃Cl₂O vacancy (+), its 6 nearest C (at first 3.44 to 3.87 Å away) move about 0.15 Å inwards, its 3 nearest H (at first 3.52 to 3.94 Å away) move by up to 0.3 Å inwards, and its 2 nearest Cl (at first 4.13 Å away) move about 0.15 Å inwards, counted from where the group's middle was.", "n-type limit: 2.64 eV, counted from the conduction-band bottom into the gap. With the Fermi level there, the Tl vacancy (−) costs nothing. This is in the same growth.", "In that growth, with the Fermi level at the conduction-band bottom, the formation energies, in the order in which the acceptors would pin it, are −2.64 eV for the Tl vacancy (−), −4.29 eV for Cl on Tl (2−), −1.87 eV for H on C (−), −1.75 eV for Cl on Tl (−, spin 1/2), −1.73 eV for interstitial Cl (−), −1.70 eV for O on H (−), −1.64 eV for the C₆H₃Cl₂O vacancy (−), −1.55 eV for O on Cl (−), −1.47 eV for the C vacancy (−, spin 1/2), −1.25 eV for O on C (−, spin 1/2), −2.21 eV for O on C (2−), −2.16 eV for the C vacancy (2−), −1.25 eV for Cl on C (2−, spin 1/2), −1.14 eV for H on Tl (2−), −1.39 eV for O on C (3−, spin 1/2), −0.59 eV for interstitial O (2−), −0.25 eV for the H vacancy (−), −0.09 eV for H on Cl (−, spin 1/2), −0.17 eV for H on Cl (2−, spin 1), −0.11 eV for Cl on H (2−, spin 1), −0.02 eV for Cl on H (−, spin 1/2), 0.08 eV for H on C (3−, spin 1), 0.16 eV for H on C (2−, spin 1/2), 0.12 eV for H on Tl (−, spin 1/2), 0.13 eV for Cl on C (−), 0.21 eV for Cl on O (−), 0.43 eV for C on Tl (2−, spin 1/2), 0.25 eV for the Cl vacancy (−), 0.96 eV for C on Tl (3−), 0.69 eV for the Cl vacancy (2−, spin 1/2), 0.43 eV for interstitial H (−), 1.64 eV for the C vacancy (3−, spin 1/2), 2.11 eV for C on H (3−, spin 1), 1.44 eV for interstitial C (2−), 1.47 eV for the O vacancy (2−), 2.39 eV for C on Cl (3−), 3.79 eV for the C vacancy (4−), 1.96 eV for C on O (2−), 3.00 eV for Tl on C (3−), 1.01 eV for O on Tl (−), 2.03 eV for C on Cl (2−, spin 1/2), 1.05 eV for interstitial O (−, spin 1/2), 2.21 eV for C on H (2−, spin 1/2), 1.12 eV for interstitial Tl (−), 2.43 eV for Tl on H (2−), 1.25 eV for the O vacancy (−, spin 1/2), 1.33 eV for H on O (−), 2.73 eV for Tl on Cl (2−), 2.92 eV for Tl on C (2−, spin 1/2), 1.51 eV for interstitial C (−, spin 1/2), 2.32 eV for C on O (−, spin 1/2), 2.36 eV for C on Cl (−, spin 1), 2.53 eV for C on H (−, spin 1), 2.57 eV for Tl on Cl (−, spin 1/2), 2.64 eV for Tl on H (−, spin 1/2), 3.08 eV for Tl on C (−) and 4.39 eV for Tl on O (−). Where a defect costs more at a greater charge, by these energies it never takes that charge with the Fermi level in the gap. For a lower form of the C vacancy (4−), interstitial Tl (3−), a lower form of interstitial Cl (−), Tl on O (3−), C on Tl (−), a lower form of C on Tl (3−), O on Tl (3−), O on C (4−) and Cl on C (3−) there is only a rough estimate from PBEsol, by which each would pin the Fermi level later. Around the Tl vacancy (−), its 3 nearest O (at first 2.53 to 2.72 Å away) move about 0.2 Å outwards, and its nearest H (at first 2.98 Å away) moves by under 0.05 Å on average.", "HSE06 often falls short in a gap this wide. DD-RSH-CAM, a hybrid whose exact exchange follows the crystal's screening in r²SCAN, puts the band edges 4.9 eV apart, by our DFT code and without spin–orbit coupling. In oxides that is often 0.5 eV or more too wide. With its edges in place of HSE06's, the same defects would give a p-type limit of 3.57 eV and an n-type limit of 3.15 eV. In our tests on four oxides and nitrides, published n-type limits lay within about 0.2 eV of DD-RSH-CAM's, and three p-type ones between the two hybrids'.", "The Tl vacancy (3+), the Tl vacancy (2+), the H vacancy (3+), the H vacancy (2+), the C vacancy (2+), the O vacancy (2+), the Cl vacancy (3+), the Cl vacancy (2+), the C₆H₃Cl₂O vacancy (3+), the C₆H₃Cl₂O vacancy (2+), interstitial Tl (3+), interstitial Tl (2+), interstitial H (3+), interstitial H (2+), interstitial C (4+), interstitial C (3+), interstitial O (2+), interstitial O (+), interstitial Cl (3+), interstitial Cl (2+), Tl on H (4+), Tl on H (3+), Tl on C (5+), Tl on C (4+), Tl on O (3+), Tl on O (2+), Tl on Cl (4+), Tl on Cl (3+), H on Tl (2+), H on C (3+), H on C (2+), H on O (3+), H on O (2+), H on Cl (2+), H on Cl (+), C on Tl (3+), C on Tl (2+), C on H (3+), C on H (2+), C on O (4+), C on O (3+), C on Cl (3+), C on Cl (2+), O on Tl (3+), O on Tl (2+), O on H (3+), O on H (2+), O on C (4+), O on C (3+), O on Cl (3+), O on Cl (2+), Cl on Tl (2+), Cl on Tl (+), Cl on H (2+), Cl on H (+), Cl on O (3+) and Cl on O (2+) are left out, since each doesn't hold that charge here, and takes electrons from the valence band or from distant atoms. The Tl vacancy (3−), the H vacancy (3−), the O vacancy (4−), the Cl vacancy (3−), the C₆H₃Cl₂O vacancy (3−), interstitial H (3−), interstitial C (4−), interstitial O (4−), interstitial Cl (3−), Tl on H (4−), Tl on Cl (4−), H on Tl (4−), H on O (3−), H on Cl (4−), C on Tl (5−), C on Tl (4−), C on H (5−), C on H (4−), C on O (4−), O on Tl (5−), O on H (3−), O on H (2−), O on Cl (3−), Cl on Tl (4−), Cl on H (4−) and Cl on O (3−) are left out, since each doesn't hold that charge here, and gives electrons to the conduction band or to distant atoms. Whether a defect holds a charge was tested only in PBEsol or r²SCAN, so a state that is left out might be held with the Fermi level between r²SCAN's band edge and HSE06's. One of the runs for each of Cl on C (3+) and O on Tl (3−) gave no usable energy, so a cheaper form may have been missed. A hole or an electron in a wide orbital that is made of a band's own states is taken to move with that band's edge from r²SCAN to HSE06. The formation energies above include that change, which is 0.69 eV for the Tl vacancy (+, spin 1), 0.69 eV for Tl on Cl (2+), 0.34 eV for H on Tl (+, spin 1/2), 0.28 eV for the Cl vacancy (2−, spin 1/2), 0.28 eV for O on C (3−, spin 1/2) and 0.34 eV for Cl on Tl (−, spin 1/2)."]}, "run_times": {"this_property": ["Our DFT code, r²SCAN single point, 2 runs (52 atoms): 10 s (16 k-points) and 22 s (54 k-points) on 16 vCPUs (AMD EPYC).", "Our DFT code, r²SCAN single point with band energies, 4 runs (52 atoms): from 15 s (28 k-points, bands at 4 k-points) to 24 s (16 k-points, bands at 48 k-points) on 16 vCPUs (AMD EPYC), summing to 81 s.", "Our DFT code, HSE06 single point with band energies (52 atoms, 10 k-points, bands at 5 k-points): 3.8 min on 32 vCPUs (AMD EPYC).", "Our DFT code, r²SCAN DFPT Γ-point phonons, permittivity and Born charges with their ground state (52 atoms, 16 k-points, further k-points of its own for the field's response): 4.2 min on 16 vCPUs (AMD EPYC).", "pydefect, finite-size charge corrections, 604 runs: 2 to 5 s each on 4 vCPUs, summing to 31 min.", "Our DFT code, r²SCAN DFPT permittivity and Born charges with their ground state (52 atoms, 16 k-points, further k-points of its own for the field's response): 2.6 min on 16 vCPUs (Intel Xeon).", "Our DFT code, RPA@r²SCAN dielectric matrix at one q-point with its ground state (52 atoms, 2 k-points, 3,038 empty bands, 100 eV screening cutoff): 6.1 min on 16 vCPUs (Intel Xeon).", "Our DFT code, DD-RSH-CAM single point (52 atoms, 10 k-points): 4.2 min on 32 vCPUs (Intel Xeon).", "Our DFT code, DD-RSH-CAM's screened stand-in single point with band energies (52 atoms, 10 k-points, bands at 5 k-points): 3.9 min on 32 vCPUs (Intel Xeon).", "Its runs, timed or not, include those on the perfect crystal, and any on an element, but not those behind its hull of competing phases."]}}